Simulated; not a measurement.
{"formula": "AlTe", "space_group": "P-6m2", "property": "refractive index and optical absorption", "method": {"name": "r²SCAN+rVV10 by independent particles, moved to HSE06's gap, without excitons, local fields, phonons or spin–orbit coupling", "program": "dft", "known_error": "In our tests on 54 crystals with direct gaps over 1.2 eV, it missed the refractive index measured below the gap by 3% on average, while Abbe numbers were about a quarter too high, and absorption near the edge was often only half the measured."}, "notes": ["Local fields would lower the index and the absorption most for light polarised perpendicular to its layers. In our tests on four layered semiconductors, that index less the one within the layers was 0.2 to 0.6 too high, so a large birefringence may be half the real one, and a small one many times too small or of the wrong sign. If p, d or f levels of Te form a band edge, spin–orbit coupling mixes them, which can shrink the spread between polarisations.", "The onsets share the error of HSE06's gap. In our tests on 150 semiconductors to which it gave 1 to 4 eV, HSE06 missed the measured gap by 0.3 eV on average, and was up to about 1 eV too narrow in ionic ones.", "The remaining notes are on the crystal's structure and ground state.", "Without spin–orbit coupling, a narrow gap in r²SCAN+rVV10 of a compound of Sb, Te, Hg or Tl can be too wide as well as too narrow."], "caution": "Some of these results are doubtful; see the notes after them.", "values": {"refractive_index_at_long_wavelengths": 2.75, "electronic_permittivity": 7.55, "refractive_index_at_589_nm": 3.05, "refractive_index_at_589_nm_by_polarisation": {"across c": 3.11, "along c": 2.92}, "birefringence_at_long_wavelengths": 0.169, "birefringence_at_589_nm": 0.185, "abbe_number": null, "onset_of_direct_absorption_at_1_per_μm_eV": 2.73, "onset_above_band_gap_eV": 1.23, "onset_of_direct_absorption_at_10_per_μm_eV": 2.93, "direct_absorption_at_589_nm_per_μm": 0, "efficiency_of_an_ideal_solar_cell_0.5_μm_thick_by_direct_absorption_percent": 5.0}, "structure": {"cell": {"a": 4.082, "c": 17.347}, "sites": [["Al", "2g", 0, 0, 0.0739], ["Al", "2h", "1/3", "2/3", 0.4261], ["Te", "2g", 0, 0, 0.3532], ["Te", "2i", "2/3", "1/3", 0.1469]], "relaxed_in": "r²SCAN+rVV10", "starting_structure": "a calculated one from the Alexandria database"}, "ground_state": {"method": "r²SCAN+rVV10", "program": "dft", "energy_above_hull_meV_per_atom": 2, "magnetic_order": "none"}, "notes_on_the_results": {"notes": ["Every transition is moved up by 0.24 eV, which makes the least direct gap 2.42 eV, as in HSE06. The band gap in HSE06 is 1.50 eV, and without phonons nothing is absorbed between the two.", "The transition across r²SCAN+rVV10's least direct gap, at Γ, is allowed: its Kane energy 2|p|²/m is 2.27 eV, as a mean over polarisations (0.00 across c and 6.8 along c).", "Direct absorption that is under 1 per μm, but can still matter in a thick piece, begins at the least direct gap of 2.42 eV.", "Some polarisation reaches 1 per μm at 2.52 eV, and at 2.82 eV all of them do, a spread of 0.30 eV. By axis, it is first reached at 2.82 eV across c and 2.52 eV along c.", "Up to 9 eV, the mean ε₂, smoothed by 0.1 eV, has a peak of 21 at 4.8 eV.", "The mean index rises by 0.3098 from 656 to 486 nm, for an Abbe number of 6.6, which doesn't count, since the crystal absorbs at or near those wavelengths.", "Sunlight (AM1.5G) offers 28.9 mA/cm² above the band gap of 1.50 eV, of which a film 500 nm thick on a mirror, with no reflection at its front, absorbs 4.7 by direct transitions. With only the radiative loss of a perfect absorber with that gap, a film's efficiency would be 5.0%. With so indirect a gap a real film also absorbs with a phonon's help, as silicon does, and could be far more efficient.", "Spin–orbit coupling, which is left out, narrows the least direct gap by 0.08 eV, and may move the onsets by as much."]}, "run_times": {"this_property": ["HSE06 single point with band energies (8 atoms, 98 k-points, bands at 7 k-points): 31 s on 16 vCPUs (AMD EPYC).", "r²SCAN+rVV10 single point with independent-particle optics (8 atoms, 98 k-points, 82 bands, k·p interpolation between the k-points): 37 s on 4 vCPUs (AMD EPYC).", "r²SCAN+rVV10 single point with independent-particle optics (8 atoms, 98 k-points, 1 k-point for the optics, 16 empty bands): 21 s on 4 vCPUs (Intel Xeon).", "Together these used 12 vCPU-minutes."]}}